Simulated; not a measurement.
{"step": "hfac* → CF2C(O)CHC(CF3)O* + F*", "abbreviations": {"hfac": "hexafluoroacetylacetonate, C5HO2F6"}, "face": "θ-CuAl₂(001)", "about": "Part of a network of reactions for the thermal atomic layer deposition of CuAl2 on itself. The slab was cut from the crystal at rev-vdW-DF2's lattice (a = 6.044, c = 4.870 Å), and is 7.1 Å thick, with its lowest 55% of atoms held and Al outermost. In rev-vdW-DF2 it had the lowest surface energy of 29 endings of 9 low-index faces that aren't polar, each in its smallest cell, at chemical potentials midway between those of the film's equilibria with its two neighbouring solids. In rev-vdW-DF2's tests of this slab with Cl, CO and an adatom, a finer k-mesh than the energies' moved an energy of adsorption by up to 0.07 eV (5.8%), a wider cell (where the site was the same) by 0.02 eV (1.8%), and more held layers by 0.10 eV (8.0%), where the percentages are of those energies' mean size. The film is taken to be this form of the crystal, though it may grow in another, or be amorphous.", "method": "Plane-wave PAW DFT in our DFT code. rev-vdW-DF2 made the structures and vibrations, from starts that learned potentials proposed, and r²SCAN+rVV10, optB88-vdW and RPBE are single points on those structures. optB88-vdW is close kin to rev-vdW-DF2, so their agreement shows little, and RPBE has no dispersion, so it binds large fragments too weakly. A star marks what is adsorbed. Each fragment is alone in its cell on a clean face, where a film that grows is crowded and rough. Energies are electronic, with no zero-point energy unless they say so. The slab is Al80Cu30, with its lowest 60 atoms held, in a cell of 1.83 nm² by 25 Å, with a dipole correction. Its k-mesh is 2×2 shifted for structures and 3×3 for energies, which are extrapolated from a Gaussian smearing of 0.2 eV. Each energy had a search for lower electronic states. rev-vdW-DF2's also tested for a magnet, and the other methods have spin only where it found one. Wavenumbers are with the slab held still, so by the reduced mass the stretch of a bond to one of its atoms is too low, by up to about half where that atom is much the lighter. Reactants and products are each at their lowest found, and apart, from runs that aren't among those timed here. Atoms count as bonded within 1.22 times the sum of their covalent radii plus 0.1 Å, and hollows of different stacking aren't told apart.", "search": "The learned potential PET-MAD began 18 scans and 40 guesses with the bonds half made, and refined the lowest, which it also tried at 24 other places. Another learned potential climbed from 32 copies of the lowest tops. DFT tried 4 of the lowest paths, and a lower one may exist. Moves between sites and conformers are taken to be faster than the step. One calculator jumped between all these structures, which is the likely cause of any warning on its trajectory's energy.", "known_errors": ["Against 15 barriers of small molecules on Ru, Rh, Ir and NiAl, derived from measurements (three are those of functionals that match molecular beams, one of them RPBE), the mean absolute error was 0.41 eV (46% of the mean size) in rev-vdW-DF2, 0.50 (55%) in r²SCAN+rVV10, 0.35 (39%) in optB88-vdW and 0.16 (18%) in RPBE. On average rev-vdW-DF2 put the 7 from the gas 0.56 eV (77%) too low, the 5 splittings on the surface 0.29 eV (31%) too low and the 3 recombinations 0.28 eV (22%) too high. In rev-vdW-DF2, 29 differences between them of over 0.2 eV (0.87 on average) were 58% off, and 86% had the right sign. So rev-vdW-DF2 missed our pass mark (0.2 eV and 25%, with differences under 50% off and 85% right in sign). RPBE met it. Trends between faces are barely tested. No measured case had a halogen, a precursor or a large ligand, or was on Mo or a silicide.", "A random 162 steps were searched again on PET-MAD alone, about three times as hard and from another seed. In rev-vdW-DF2 its top was over 0.1 eV lower (about 14% of a typical barrier) in 24, and that much higher in 11. Only 10 of the lower ones were converged saddles that lead to the products, and those were at most 0.5 eV lower.", "As a test of the program alone, VASP made r²SCAN+rVV10 single points on the same structures for 1099 steps of smaller fragments without spin. Its barriers differed from our DFT code's by a mean 0.004 eV (0.6% of their mean size), and by at most 0.03."], "outcome": "The top is a saddle that was converged on DFT's forces, with a negative curvature along its mode. DFT relaxations from its two sides gave the structures before and after it. Those could stop at 0.05 eV/Å, so either may be a shelf and no true minimum.", "top_above_the_reactants_eV": {"rev-vdW-DF2": 0.4, "r²SCAN+rVV10": 0.28, "optB88-vdW": 0.46, "RPBE": 0.38, "range": "0.18 eV, 47% of their mean size (0.18 eV without RPBE)"}, "reaction_energy_eV": {"rev-vdW-DF2": -1.74, "r²SCAN+rVV10": -1.78, "optB88-vdW": -1.8, "RPBE": -1.77, "range": "0.06 eV, 3% of their mean size (0.06 eV without RPBE)", "signs": "agree"}, "rates": {"about": "By transition-state theory, at kT/h over the highest in free energy of the top and the two sides, with no tunnelling, diffusion or count of equivalent paths. Where two fragments meet, a constant is per site, and is to be multiplied by both coverages. The adsorbate's atoms vibrate harmonically on a rigid slab, with imaginary modes and those under 50 cm⁻¹ raised to that, which understates the entropy of what is loosely bound.", "°C": [200, 300, 400], "forward": {"rev-vdW-DF2_zero_point_change_to_the_top_eV": -0.02, "rev-vdW-DF2_prefactor_over_the_top_at_300_°C_per_s": "1.5e+13", "log10_rate_constant_per_s": {"rev-vdW-DF2": [9.0, 9.8, 10.4], "r²SCAN+rVV10": [10.4, 10.9, 11.3], "optB88-vdW": [8.4, 9.3, 10.0], "RPBE": [9.3, 10.0, 10.6], "range": [2.0, 1.6, 1.3], "range_without_RPBE": [2.0, 1.6, 1.3]}}, "backward": {"rev-vdW-DF2_zero_point_change_to_the_top_eV": 0.02, "rev-vdW-DF2_prefactor_over_the_top_at_300_°C_per_s": "3.9e+12", "log10_rate_constant_per_s": {"rev-vdW-DF2": [-10.4, -6.4, -3.6], "r²SCAN+rVV10": [-9.5, -5.6, -2.9], "optB88-vdW": [-11.6, -7.4, -4.4], "RPBE": [-10.5, -6.4, -3.6], "range": [2.1, 1.8, 1.5], "range_without_RPBE": [2.1, 1.8, 1.5]}}}, "in_rev-vdW-DF2": {"apart": {"hfac*": "O to 2 Al (×2); C to 1 Al (×2); C to 2 Al", "F*": "F to 1 Al", "CF2C(O)CHC(CF3)O*": "O to 1 Al; C to 1 Al (×2); C to 2 Al; O to 2 Al"}, "along_the_path": {"before": {"eV_against_the_top_on_the_structures_mesh": -0.21, "parting_C11–F14_Å": 1.37, "bonded": "O to 1 Al; C to 1 Al; O to 2 Al"}, "top": {"eV_against_the_top_on_the_structures_mesh": 0.0, "parting_C11–F14_Å": 1.66, "bonded": "O to 1 Al; C to 1 Al; O to 2 Al; F to 1 Al"}, "after": {"eV_against_the_top_on_the_structures_mesh": -1.19, "parting_C11–F14_Å": 2.78, "bonded": "O to 2 Al (×2); C to 1 Al; C to 2 Al; F to 1 Al"}}, "at_the_top": {"bonds_to_the_slab_Å": {"O1–Al(s)": [1.84], "C5–Al(s)": [2.1], "O6–Al(s)": [1.91, 1.91], "F14–Al(s)": [1.97]}, "own_bonds_Å": {"O1–C2": 1.32, "C2–C3": 1.36, "C3–C5": 1.49, "C5–O6": 1.51, "C5–C7": 1.52, "C7–F8": 1.36, "C7–F9": 1.37, "C7–F10": 1.35, "C2–C11": 1.48, "C11–F12": 1.31, "C11–F13": 1.32, "C11–F14": 1.66}, "bader_charge_e": -2.86, "bader_charges_e": {"O1": -1.35, "C2": 0.69, "C3": -0.06, "C5": -0.12, "O6": -1.41, "C7": 1.69, "F8": -0.62, "F9": -0.66, "F10": -0.64, "C11": 1.52, "F12": -0.63, "F13": -0.63, "F14": -0.71}, "work_function_eV": {"clean": 4.06, "with_it": 4.16}, "largest_move_of_a_slab_atom_Å": 0.34, "wavenumbers_cm-1": "376i 45 56 59 72 84 112 130 147 176 234 252 268 292 321 326 353 387 443 478 482 520 527 574 614 653 676 707 767 792 868 909 1020 1061 1084 1141 1186 1254 1272 1346 1577 3043", "structure_Å": "O1 0.00 0.00 1.96; C2 1.05 -0.49 2.60; C3 2.33 -0.03 2.57; H4 3.08 -0.56 3.17; C5 2.79 1.21 1.89; O6 4.09 0.86 1.20; C7 3.15 2.24 2.95; F8 3.91 1.73 3.97; F9 3.88 3.28 2.45; F10 2.03 2.75 3.51; C11 0.82 -1.80 3.26; F12 -0.41 -2.08 3.62; F13 1.68 -2.22 4.15; F14 1.05 -2.91 2.05; Al(s) -0.62 -0.40 0.28; Al(s) 1.61 1.83 0.27; Al(s) 3.78 -0.63 0.07; Al(s) 4.73 2.15 -0.06; Al(s) 1.60 -2.74 0.17"}}, "notes": ["Whatever has over nine atoms other than H is in a wider cell than the rest. Each energy is taken against its own cell's clean slab."], "notes_on_the_results": {"doubts": ["hfac* moves an atom of the slab by 0.89 Å, so it doesn't simply lie on the face as that was cut."]}, "run_times": ["a search for a fragment's poses with the learned potential PET-MAD (124 atoms): 1,417 s on 16 vCPUs (AMD EPYC).", "a search for a step's saddles with the learned potential PET-MAD (124 atoms): 2,519 s on 16 vCPUs (AMD EPYC).", "rev-vdW-DF2 search for a saddle and its ends in our DFT code, with the learned potential PET-MAD choosing the steps, 2 runs (124 atoms): 836 to 1,725 s each on 16 vCPUs (AMD EPYC).", "rev-vdW-DF2 relaxation of a slab in our DFT code (110 atoms): 31 s on 16 vCPUs (AMD EPYC).", "rev-vdW-DF2 single point on a slab in our DFT code, with a search for lower electronic states, 3 runs (110 to 124 atoms): 31 to 277 s each on 16 vCPUs (AMD EPYC).", "r²SCAN+rVV10 single point on a slab in our DFT code, with a search for lower electronic states, 2 runs (110 to 124 atoms): 165 to 286 s each on 16 vCPUs (AMD EPYC).", "optB88-vdW single point on a slab in our DFT code, with a search for lower electronic states, 2 runs (110 to 124 atoms): 66 to 133 s each on 16 vCPUs (AMD EPYC).", "RPBE single point on a slab in our DFT code, with a search for lower electronic states, 2 runs (110 to 124 atoms): 41 to 80 s each on 16 vCPUs (AMD EPYC).", "searches for saddles and their ends with a learned potential, and not DFT (124 atoms): 31 s on one shared H100.", "rev-vdW-DF2 force constants of an adsorbate by finite differences in our DFT code, 3 runs (124 atoms): 608 to 778 s each on 16 vCPUs (AMD EPYC)."]}